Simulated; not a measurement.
{"formula": "SmBiW2O9", "space_group": "Pnma", "property": "each d shell's own U and V, and the gap and moments with them", "method": {"name": "linear response for U and V in r²SCAN, starting from the crystal as relaxed in r²SCAN", "program": "dft", "settings": {"element": "W"}, "run_in": "r²SCAN+U+V", "as_run": ["The DFT code calculated U and V by linear response in r²SCAN, without spin and with no atom moved, and repeated that until they were self-consistent."], "by_quantity": ["band gap: r²SCAN with its own U and V"], "in_general": "U, the repulsion within a d shell, and V, that with the ligands' p shells, come from their occupations' response to shifted levels, self-consistently in r²SCAN, on the ground state's structure and magnetic order. A U belongs to its functional and orbitals, here the 2+ ions'. Gaps missed measured ones by 0.4 eV on average in chlorides, bromides and chalcogenides, and 1 in oxides. MnF₂'s is over 3 eV too narrow. The DFT code calculates the states, their responses and each U and V. Our own scripts take means, gaps and orbitals' shares from its outputs, and the middle of any V that it gives only as a range.", "caveats": ["U and V are calculated, but the orbitals on which they act were chosen here partly for giving gaps nearer to some measured ones, perhaps including this crystal's.", "Our PAW files hold the 4f electrons of Sm in the core, as those of a trivalent ion, so its 4f moments and levels are left out unless a method treats that shell by name."]}, "notes": ["The DFT code calculated U and V by linear response in r²SCAN, without spin and with no atom moved, and repeated that until they were self-consistent."], "values": {"mean_U_by_linear_response_in_r²SCAN_in_eV": 3.67, "mean_V_to_the_ligands_by_linear_response_in_r²SCAN_in_eV": 0.97, "band_gap_by_r²SCAN+U+V_in_eV": 3.78, "band_gap_by_r²SCAN+U_with_its_own_U_and_no_V_in_eV": 3.66, "largest_moment_of_an_atom_by_r²SCAN+U+V_in_μB": 0}, "structure": {"cell": {"a": 32.444, "b": 5.67, "c": 4.005}, "sites": [["Sm", "4c", 0.167, 0.25, 0.2313], ["Bi", "4c", 0.0273, 0.25, 0.8032], ["W", "4c", 0.2938, 0.25, 0.2962], ["W", "4c", 0.422, 0.25, 0.7955], ["O", "4c", 0.24, 0.25, 0.2226], ["O", "4c", 0.2978, 0.25, 0.7402], ["O", "4c", 0.4277, 0.25, 0.2397], ["O", "8d", 0.0284, 0.5228, 0.2332], ["O", "8d", 0.1114, 0.5041, 0.2325], ["O", "8d", 0.1789, 0.0237, 0.7271]], "relaxed_in": "r²SCAN", "starting_structure": "a measured one from the Crystallography Open Database"}, "notes_on_the_results": {"notes": ["U: W1 3.45 and W2 3.89 eV. V: W–O 0.99 eV at 1.77 Å and 0.89 eV at 2.08 Å, with 0.82 to 1.12 eV at lengths between. The W–O bonds of 2.23 Å take the V of those of 1.79 Å, here and in the mean, since they join the same two atoms of the cell.", "Raising the d levels of one W atom drives electrons out of its shell at 0.387 per eV with the potential held, and at 0.164 once the other electrons have responded, on average over the W atoms. U is roughly the difference of those two rates' reciprocals.", "Occupations of the natural d orbitals, out of 1: W1, 3.52 electrons, 0.37 × 3, 0.33, 0.31 of each spin; W2, 3.48 electrons, 0.39, 0.37, 0.33 × 3 of each spin.", "Band gap: U and V give 3.78 eV, the same U alone gives 3.66 eV, and plain r²SCAN gives 3.48 eV.", "Within 0.3 eV of the k-mesh's band edges, the valence band is 88% O p, and the conduction band 38% W d, 11% O p and 51% other orbitals. Here d is counted on the 2+ ions' orbitals, and the other orbitals are all the rest, such as s bands and the other cations' empty shells."]}, "run_times": {"this_calculation": ["r²SCAN+U+V self-consistent Hubbard parameters by DFPT with ground states and bands (52 atoms, 6 k-points, 9-point q-mesh): 23 min on 60 vCPUs (AMD EPYC)."]}}